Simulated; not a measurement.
{"property": "adsorption energy beyond DFT", "adsorbate": "SiMe3(NMe2)", "adsorbate_name": "(dimethylamino)trimethylsilane", "adsorbate_formula": "C5H15NSi", "surface": "bare Mo(110)", "series": ["Adsorption of trimethylsilyl compounds, Me3SiX, on bare Mo(110), changing the group X", "Adsorption of SiMe3(NMe2) on the close-packed faces of bare metals, changing the metal", "Adsorption of SiMe3(NMe2) on the metals, nitrides and oxides that meet in selective deposition, changing the surface"], "definition": "The energy of the slab with one adsorbate, less those of the relaxed clean slab and the free adsorbate, so that a negative one means binding. It has no zero-point, thermal or spin–orbit term.", "slab": "The slab was cut from the bulk crystal, with 4 atomic layers. The lowest 2 are held at the bulk's places. Its cell has 64 Mo, and one adsorbate on one side, which is 0.89 per nm².", "structures": "A value beyond DFT is from single points on r²SCAN+rVV10's lattice and structures, and not at its own minimum. The structure with the adsorbate is the lowest found in which it stays whole, from poses that learned potentials proposed. Its N is bonded to 1 Mo of the surface.", "methods": {"RPA": "Exact exchange and the RPA's correlation on PBEsol's orbitals, with PAW, cutoffs of 570 eV for the orbitals and 200 eV for the response, and the DFT code's own corrections for that cutoff and for the mesh. It takes the whole slab, without spin, in a cell 26 Å high, with a shifted 2×2 mesh, and the free adsorbate in a box. The slab has Fermi–Dirac smearing of 0.1 eV.", "the functionals": "Plane-wave PAW DFT, with a dipole correction and Gaussian smearing of 0.2 eV, extrapolated to none. r²SCAN+rVV10 relaxed the slabs at a cutoff of 570 eV with a Γ-centred 3×3 mesh. rev-vdW-DF2 and vdW-DF2 each relaxed the lowest structure and its references again, with no search of its own (so a looser form may be lower in it) and with the slab scaled to its own lattice, at 510 eV (570 for vdW-DF2). The free adsorbate is in a box, at Γ with 0.01 eV of smearing, relaxed from a conformer that the learned potential OrbMol chose. The DFT code's cutoffs are the middle of a smooth edge, and its single points have its search for lower electronic states. The slab's runs have no spin."}, "known_errors": {"beyond DFT": "This sort of face and adsorbate is unchecked against measurements. Against 16 measured energies of NH₃ and small organic molecules on Cu, Ag, Au and Pt, RPA erred by 0.12 eV (18%) on average, and missed our marks for changes between like cases; r²SCAN+rVV10 erred by 0.22 eV (31%) in the same cases. In tests of convergence alone, a finer mesh or a higher response cutoff moved the RPA by 0.01 eV (1%) on average.", "the functionals": "Against 16 measured energies of NH₃ and small organic molecules on Cu, Ag, Au and Pt, r²SCAN+rVV10 failed our check. It missed them by 0.22 eV on average (31% of their mean), always binding too strongly, and changes between like cases by 0.22 eV (42%). The other methods' errors in the energies were 11% in rev-vdW-DF2, 34% in vdW-DF2 and 55% in RPBE (4 cases). None of those adsorbates had Si. Against the RPA on its own structures, on Cu, Ru, Mo and TiN, r²SCAN+rVV10 bound molecules more strongly by 0.42 eV on average (44%, in 38 cases), and atoms and radicals by 0.45 eV (12%, in 17). rev-vdW-DF2 did so by 21% and 13%. In 70 random cases, two searches that were at least as thorough as this one differed by over 0.05 eV in five (by up to 1.2 eV, or about 50%), and in a sixth only one of them found a minimum with the molecule whole. So a lower structure is missed in a few per cent or more. In 25 cases, 1.3 to 2 times the area moved the energy by 0.02 eV on average (1%), and 0.19 at most. On ten metallic faces two more held layers moved CO's and O's energies by 0.06 eV on average (2%), and by 0.13 at most."}, "notes": ["In r²SCAN+rVV10 the search also met a lower product of a reaction, so the whole adsorbate is at best metastable."], "adsorption_energy_eV": {"RPA": -0.88, "r²SCAN+rVV10": -1.33, "rev-vdW-DF2": -1.11, "vdW-DF2": -0.65}, "agreement": "All the methods agree on the sign.", "structure": {"about": "In Å, from the slab's nearest atom, with z along the outward normal.", "cell_ang": [[10.891, 0.0, 0.0], [-3.63, 10.268, 0.0], [0.0, 0.0, 28.0]], "adsorbate": ["Si 1.81 -3.21 3.54", "C 1.74 -5.05 3.27", "H 2.33 -5.38 2.39", "H 2.22 -5.54 4.12", "H 0.73 -5.46 3.18", "C 3.52 -2.54 3.23", "H 4.15 -2.82 4.08", "H 3.57 -1.46 3.12", "H 4.00 -3.01 2.36", "C 1.39 -2.89 5.35", "H 1.45 -1.84 5.62", "H 2.13 -3.42 5.95", "H 0.41 -3.27 5.64", "C -0.78 -2.84 2.88", "N 0.57 -2.34 2.53", "C 0.58 -0.90 2.87", "H -0.88 -3.90 2.67", "H -1.55 -2.28 2.30", "H -1.03 -2.65 3.93", "H 1.55 -0.46 2.67", "H 0.31 -0.73 3.92", "H -0.20 -0.37 2.29"], "nearest_atoms_of_the_slab": ["Mo 0.00 0.00 0.00", "Mo -1.83 -2.59 0.00", "Mo 3.63 -2.57 0.03", "Mo 1.80 -5.16 0.03", "Mo 0.92 -2.59 0.14", "Mo -0.92 -5.19 -0.02", "Mo 2.75 0.00 -0.02", "Mo 4.55 -5.17 -0.01", "Mo 6.36 -2.59 0.00", "Mo 2.73 -7.72 0.00", "Mo -2.74 -0.01 0.01"]}, "run_times": ["the RPA on PBEsol's orbitals, in the DFT code, 2 runs (64 to 86 atoms): 246 to 279 s each on one H200.", "the RPA on PBEsol's orbitals, for the free adsorbate, in the DFT code (22 atoms): 42 s on one H200."]}